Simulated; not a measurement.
{"material": "amorphous Zr₆₅Ti₃₅ oxide", "family": "amorphous high-κ oxides", "design": {"base": "Ti", "second": "Zr", "second_percent": 65, "third": null, "third_percent": 0, "fourth": null, "fourth_percent": 0, "nitrogen": 0}, "nominal_atomic_percent": {"O": 66.67, "Ti": 11.67, "Zr": 21.67}, "method": "One cell of this glass, which learned potentials quenched from the melt and DFT then relaxed. One cell's values scatter about the glass's. Springs kept the hot anions from pairing. So fast a quench leaves more disorder than a real glass has, and the composition may really crystallise or unmix. VASP then calculated the cells in r²SCAN+rVV10 at one k-point, without spin. A cell counts as relaxed if no force is over 0.15 eV/Å. A learned potential proposes how the ions follow a strain or a field, and directions in which it slides are pinned. That can leave one cell's modulus a fifth too high. The moduli are Voigt's averages, an upper bound. Neighbours are counted within 1.32 times the cation's usual distance to its three nearest anions, and their means are over the cations. The mean bond length averages each kind of bond's median. The formation energy is from the elements' crystals and molecules, whose runs had their own cutoff and k-meshes, with no correction. The electrons' responses are plain r²SCAN's. The spectrum is of independent electrons on a finer mesh, with the empty bands raised by HSE06's shift. Tauc's line is fitted where α is 30,000 to 200,000 per cm, and no gap is given where it ends well below the cells' lowest transitions. The index is at 633 nm, from ε∞ in a finite field, with that spectrum's dispersion.", "check_against_measurements": {"summary": "Against measurements on dense films and bulk glasses of oxides and oxynitrides, this method's mean error, and its root-mean-square error in a change, were: density 1% low and 5% (45 cases); Young's modulus 18% low and 21% (29 cases); index 1% high and 3% (34 cases); dielectric constant κ 3% low and 37% (76 cases); Tauc gap 13% low and 23% (31 cases, and 1 with no value). Over amorphous materials of all sorts, they were 1% high and 2% for 50 bond lengths, and 1% high and 13% for 53 coordination numbers. No formation energy or thermal conductivity was compared.", "properties": {"density": {"bar": "met", "least_change_taken_as_resolved": "12%"}, "Young's modulus": {"bar": "missed, with an error in a change of 21% (23% among films), against a bar of 11% and 64% for predicting no change", "least_change_taken_as_resolved": "26%"}, "refractive index": {"bar": "missed, with an error in a change of 4.1% among films, against a bar of 3.5% and 19% for predicting no change", "least_change_taken_as_resolved": "7%"}, "dielectric constant κ": {"bar": "missed, with an error in a change of 37% (45% among films), against a bar of 15% and 90% for predicting no change", "least_change_taken_as_resolved": "57%"}, "Tauc gap": {"bar": "missed, with an error in a change of 23%, against a bar of 9% and 39% for predicting no change", "least_change_taken_as_resolved": "26%"}, "mean bond length": {"bar": "missed, with an error in a change of 2.7% among films, against a bar of 2% and 22% for predicting no change", "least_change_taken_as_resolved": "4%"}, "mean coordination number": {"bar": "missed, with an error in a change of 13% (15% among films), against a bar of 10% and 69% for predicting no change", "least_change_taken_as_resolved": "17%"}}}, "known_limit": "In the comparison with measurements, five of nine films with much La or Zr had a calculated κ of 1.6 to 1.8 times the measured one, though two of LaLuO₃ had a third too little. So a rise in κ that comes from adding either may not be real.", "atoms_in_the_cell": {"O": 66, "Ti": 11, "Zr": 22}, "density_g_per_cm3": 4.992, "youngs_modulus_gpa": 133.022, "mean_coordination": 6.273, "mean_bond_length_angstrom": 2.074, "formation_energy_ev_per_atom": -3.534, "static_dielectric_constant": 27.122, "refractive_index": 2.27, "tauc_gap_ev": 4.016, "bulk_modulus_gpa": 109.089, "shear_modulus_gpa": 51.29, "electronic_dielectric_constant": 4.925, "hse06_gap_between_levels_at_gamma_ev": 4.096, "failures": [], "structure_from_the_learned_potential": {"cubic_cell_side_angstrom": 10.627, "positions_angstrom": {"O": [[7.433, 10.048, 4.972], [6.063, 3.219, 6.34], [2.611, 6.138, 5.484], [6.589, 9.806, 2.389], [10.055, 10.044, 4.448], [0.483, 2.522, 6.685], [1.287, 5.658, 8.069], [0.549, 6.863, 1.226], [10.085, 4.516, 2.735], [2.101, 4.238, 3.572], [8.852, 3.017, 0.558], [3.202, 3.311, 5.829], [1.897, 10.469, 2.139], [6.101, 2.826, 1.03], [6.219, 10.3, 9.678], [1.676, 0.907, 4.498], [0.196, 7.878, 8.965], [5.24, 6.018, 5.258], [6.091, 7.645, 0.437], [8.296, 7.6, 4.445], [10.066, 2.053, 4.14], [4.383, 0.94, 4.845], [5.286, 7.674, 8.288], [3.227, 4.664, 0.88], [10.192, 1.595, 9.005], [0.26, 1.946, 1.707], [5.643, 0.918, 7.344], [7.269, 5.278, 0.456], [7.649, 5.083, 3.114], [2.677, 6.89, 9.939], [3.695, 8.756, 1.295], [0.894, 4.077, 10.586], [3.178, 1.003, 7.458], [8.257, 4.644, 5.587], [7.99, 6.859, 7.46], [9.576, 4.606, 8.147], [4.52, 9.189, 6.368], [2.236, 3.209, 8.247], [7.151, 2.44, 3.975], [10.234, 7.627, 6.515], [0.368, 7.174, 3.801], [1.76, 1.308, 10.094], [4.739, 3.756, 3.683], [3.439, 9.593, 9.279], [0.174, 5.405, 5.553], [8.277, 1.682, 6.491], [2.345, 8.121, 7.113], [8.807, 6.804, 9.754], [10.336, 9.31, 2.108], [6.898, 4.532, 8.711], [6.998, 9.397, 7.599], [5.304, 6.249, 2.531], [8.854, 0.667, 2.446], [2.156, 8.729, 4.504], [2.695, 6.584, 2.455], [9.302, 10.088, 7.22], [3.899, 5.131, 7.617], [7.547, 2.199, 9.04], [4.303, 0.716, 0.58], [8.409, 7.635, 1.811], [4.316, 3.051, 9.528], [3.095, 2.323, 1.999], [8.875, 9.846, 10.229], [1.088, 10.626, 6.98], [1.309, 9.152, 0.035], [4.895, 5.66, 9.95]], "Ti": [[1.374, 1.505, 8.111], [9.814, 6.426, 8.153], [7.23, 3.452, 10.37], [4.308, 2.625, 0.713], [2.566, 10.532, 0.319], [5.221, 9.767, 8.064], [0.028, 2.467, 10.603], [7.077, 6.372, 1.83], [0.221, 0.49, 2.948], [1.122, 7.348, 5.497], [2.023, 8.275, 9.009]], "Zr": [[2.875, 4.842, 9.405], [6.436, 4.35, 4.647], [8.82, 2.664, 2.726], [9.894, 8.235, 0.184], [3.714, 5.489, 3.841], [10.12, 0.875, 5.869], [4.178, 6.963, 6.762], [8.342, 8.55, 6.303], [6.727, 6.486, 9.256], [9.396, 5.829, 4.191], [2.811, 10.252, 5.82], [8.124, 0.215, 8.733], [5.524, 9.677, 0.819], [6.438, 1.078, 5.405], [4.334, 2.68, 7.481], [1.222, 5.023, 1.808], [3.076, 2.337, 3.957], [8.109, 3.55, 7.356], [1.546, 4.351, 6.559], [4.183, 6.724, 0.837], [1.584, 8.377, 2.413], [8.4, 9.354, 3.138]]}}, "structure_relaxed_by_dft": {"cubic_cell_side_angstrom": 10.609, "positions_angstrom": {"O": [[7.419, 10.006, 4.968], [6.068, 3.212, 6.329], [2.614, 6.132, 5.467], [6.557, 9.793, 2.404], [10.02, 10.017, 4.435], [0.505, 2.517, 6.668], [1.289, 5.689, 8.064], [0.557, 6.855, 1.218], [10.074, 4.506, 2.731], [2.094, 4.214, 3.566], [8.811, 3.033, 0.542], [3.207, 3.31, 5.816], [1.883, 10.48, 2.132], [6.077, 2.849, 1.067], [6.199, 10.287, 9.662], [1.645, 0.896, 4.523], [0.19, 7.906, 8.928], [5.234, 5.988, 5.245], [6.079, 7.646, 0.444], [8.272, 7.571, 4.434], [10.024, 2.04, 4.121], [4.364, 0.915, 4.829], [5.271, 7.658, 8.281], [3.263, 4.624, 0.891], [10.14, 1.613, 8.976], [0.224, 1.956, 1.687], [5.632, 0.913, 7.329], [7.256, 5.279, 0.454], [7.654, 5.05, 3.099], [2.675, 6.891, 9.946], [3.677, 8.744, 1.314], [0.902, 4.079, 10.572], [3.163, 1.034, 7.423], [8.248, 4.624, 5.577], [7.98, 6.845, 7.464], [9.587, 4.579, 8.127], [4.523, 9.16, 6.357], [2.238, 3.216, 8.257], [7.136, 2.416, 3.97], [10.215, 7.595, 6.482], [0.371, 7.157, 3.784], [1.729, 1.311, 10.068], [4.726, 3.718, 3.665], [3.446, 9.586, 9.258], [0.191, 5.38, 5.544], [8.27, 1.661, 6.49], [2.337, 8.129, 7.081], [8.832, 6.752, 9.751], [10.325, 9.295, 2.103], [6.896, 4.538, 8.689], [6.994, 9.371, 7.605], [5.306, 6.203, 2.53], [8.824, 0.659, 2.417], [2.153, 8.721, 4.476], [2.704, 6.556, 2.442], [9.296, 10.062, 7.199], [3.885, 5.124, 7.594], [7.494, 2.197, 9.027], [4.286, 0.735, 0.578], [8.399, 7.624, 1.795], [4.346, 3.055, 9.523], [3.049, 2.298, 1.995], [8.855, 9.825, 10.206], [1.083, 10.592, 7.006], [1.322, 9.138, 0.036], [4.896, 5.655, 9.926]], "Ti": [[1.389, 1.509, 8.094], [9.829, 6.402, 8.149], [7.171, 3.455, 10.34], [4.279, 2.687, 0.744], [2.553, 10.556, 0.343], [5.221, 9.726, 8.079], [10.604, 2.485, 10.564], [7.077, 6.358, 1.837], [0.188, 0.489, 2.929], [1.124, 7.334, 5.479], [2.015, 8.269, 8.996]], "Zr": [[2.894, 4.854, 9.39], [6.432, 4.321, 4.618], [8.788, 2.673, 2.7], [9.891, 8.224, 0.187], [3.711, 5.454, 3.83], [10.122, 0.871, 5.857], [4.179, 6.97, 6.727], [8.328, 8.534, 6.295], [6.736, 6.492, 9.244], [9.385, 5.816, 4.201], [2.799, 10.222, 5.82], [8.119, 0.228, 8.708], [5.494, 9.681, 0.831], [6.416, 1.051, 5.396], [4.351, 2.695, 7.473], [1.208, 5.009, 1.802], [3.054, 2.312, 3.954], [8.104, 3.536, 7.34], [1.564, 4.351, 6.564], [4.191, 6.715, 0.841], [1.606, 8.359, 2.401], [8.377, 9.333, 3.126]]}}, "run_times": ["melt and quench on the learned potential PET-MAD-S 1.6 (with VASP's single points, to correct its pressure), 6 runs (99 to 102 atoms): 5,709 to 8,963 s each on 4 vCPUs (AMD EPYC, Intel Xeon).", "r²SCAN+rVV10 relaxation in VASP, 6 runs (99 to 102 atoms): 430 to 715 s each on 16 vCPUs (AMD EPYC, Intel Xeon).", "r²SCAN response to a field in VASP, 4 runs (99 to 102 atoms): 1,549 to 2,979 s each on 16 vCPUs (AMD EPYC).", "r²SCAN+rVV10 force constants in VASP, 4 runs (99 to 102 atoms): 610 to 964 s each on 16 vCPUs (AMD EPYC, Intel Xeon).", "r²SCAN+rVV10 elastic constants in VASP, 6 runs (99 to 102 atoms): 817 to 1,418 s each on 16 vCPUs (AMD EPYC, Intel Xeon).", "HSE06 levels in VASP, 4 runs (99 to 102 atoms): 257 to 445 s each on 16 vCPUs (AMD EPYC, Intel Xeon).", "r²SCAN optical spectrum in VASP, 4 runs (99 to 102 atoms): 790 to 1,382 s each on 16 vCPUs (AMD EPYC)."]}